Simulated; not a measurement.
{"formula": "K2AgCdBr6", "space_group": "P2_1/c", "property": "Bader charges", "method": {"name": "r²SCAN+rVV10, with Bader's analysis of the density", "program": "our DFT code", "known_error": "In our tests on over 100 crystals, our DFT code's and VASP's mean charges of an element differed by 0.01 e in the median, and by about 0.3 e at most, in perchlorates, where our DFT code's match a calculation with all the electrons."}, "notes": ["Sites are numbered by element in the order of the structure's list, and are given only where an element's atoms differ by 0.05 e or more.", "A Bader charge is not an oxidation state: in a salt it's usually smaller, and in an alloy it also counts how the atoms share the space.", "Our own script averages the atoms' charges, and gives any maximum of the density on a bond between two like atoms of a non-metal or metalloid to those atoms.", "The remaining notes are on the crystal's structure and ground state.", "r²SCAN+rVV10 can choose the wrong magnetic order, or give one to a crystal that really has none."], "caution": "The crystal's structure or ground state is in some doubt; see the notes after the results.", "structure": {"cell": {"a": 7.585, "b": 7.634, "c": 12.678, "beta": 125.15}, "sites": [["K", "4e", 0.2784, 0.074, 0.7544], ["Ag", "2a", 0, 0, 0], ["Cd", "2d", 0.5, 0, 0.5], ["Br", "4e", 0.1385, 0.0208, 0.2418], ["Br", "4e", 0.2345, 0.7097, 0.0481], ["Br", "4e", 0.3637, 0.2158, 0.0486]], "relaxed_in": "r²SCAN+rVV10", "starting_structure": "a calculated one from the Alexandria database"}, "values": {"mean_charges_e": {"K": 0.86, "Ag": 0.68, "Cd": 1.06, "Br": -0.57}, "charges_of_unlike_sites_e": {"Br1": -0.54, "Br2": -0.57, "Br3": -0.62}, "mean_basin_volumes_Å3": {"K": 21.6, "Ag": 17.9, "Cd": 17.2, "Br": 37.0}}, "ground_state": {"method": "r²SCAN+rVV10", "program": "our DFT code", "energy_above_hull_meV_per_atom": 47, "magnetic_order": "antiferromagnetic"}, "notes_on_the_results": {"notes": ["The remaining notes are on the crystal's structure and ground state.", "Started from a learned potential's guess instead, DFT relaxes the crystal into another form, with space group P2_1/c and 29.87 Å³ per atom, which is 7 meV per atom lower, and which the energy above the hull doesn't count.", "In r²SCAN+rVV10, a gap as narrow as this crystal's is often half the real one, or less."]}, "run_times": {"this_property": ["Our DFT code, r²SCAN+rVV10 single point with Bader charges (40 atoms, 80 k-points, spin-polarised): 5.5 min on 16 vCPUs (Intel Xeon)."]}}